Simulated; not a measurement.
{"material": "amorphous Ta₂O₅ on Ge₇Sn", "family": "amorphous insulators on silicon, germanium and other cubic channels", "design": {"channel": "Ge7Sn", "host": "Ta", "guest": null, "share": 0.5, "nitrogen": 0}, "what": "one periodic stack of amorphous Ta₂O₅ and Ge₇Sn(001), with two interfaces", "formula": "Sn12Ta36Ge76O106", "method": "A stack is periodic, with two abrupt interfaces on Ge₇Sn(001), and has no native oxide, interlayer, hydrogen or fixed charge. The insulator has just enough extra anions to take the electrons of the faces' cut bonds. The channel is an unstrained, ordered cell of eight atoms, and not a random alloy. The insulator was melted and quenched between the faces by the learned potential PET-MAD, with every mass set to 25 u, under restraints that keep the channel whole, its back bonds free of anions, the anions apart and the film unpolarised. Then r²SCAN relaxed it for up to about eight steps at one k-point, with the channel's inner planes held, and lined up the two sides by the potentials at their atoms. The insulator's edges are medians over 6 cells of the glass alone, which PET-MAD quenched and r²SCAN relaxed. They are from PBE0 with 1/ε∞ of exact exchange, in one snapshot of PET-MAD's zero-point and 300 K vibrations. The channel's edges are HSE06's at r²SCAN's lattice, with the valence edge raised as spin–orbit coupling raises r²SCAN's. The code is our DFT code, but for the channel's lattice and spin–orbit shift and the glass's ε∞, which are VASP's.", "check_against_measurements": {"summary": "This method failed its check, against internal photoemission from one group on 12 channels and photoemission from seven groups on silicon. Between channels, a change in the insulator's conduction edge over the channel's valence edge was 0.68 eV off (root mean square), where 0.5 was allowed and predicting no change gives 0.70. A change of insulator was 0.69 eV off for electrons, against 0.64, and 0.87 for holes, against 0.92. Without silica, both were about twice as far off as predicting no change. Against internal photoemission, the conduction edges of insulators other than silica lay 0.5 eV too low on silicon, on average, and 0.5 eV too high on germanium. Barriers for holes were 0.7 eV too high on average, and Al₂O₃'s and HfO₂'s on silicon 0.9 to 2.3 eV too high. Nine of the alloy channels weren't compared, SiGe among them. The channel's gap, which the barrier for electrons subtracts, is unchecked, as are the density, the permittivity and the bonds.", "properties": {}}, "caveats": ["The potential feels no long-range field, and it sets where the ions near the interface end up, and so the interface's dipole. Melting eight pairs again in r²SCAN moved their mean barriers by up to 0.7 eV, and the standard errors leave that out.", "A stack has a gap if r²SCAN gives it over 0.3 eV at its one k-point. The others are averaged in, and the mean is unsound if they are the majority.", "By our own rule, a cell is partly crystallised if its cations' strongest Bragg peak is over half a perfect crystal's. Glassy ones have 0.15 to 0.4 of it, and some lie between.", "The hybrid's gaps of these glasses can miss those of real films by about 2 eV either way. Silica's is 9.9 eV against a measured 8.9 (Afanas'ev and Stesmans, 2000)."], "caution": "Some of these results are doubtful; see the notes after them.", "this_stack": {"electron_barrier_ev": 1.834, "hole_barrier_ev": 3.826, "r2scan_gap_at_one_k_point_ev": 0.404}, "mean_of_all_stacks": {"electron_barrier_ev": 1.907, "hole_barrier_ev": 3.753, "percent_with_a_gap": 80.0}, "partly_crystallised": false, "strongest_bragg_peak_of_the_cations": 0.209, "mean_atom_of_the_channel_faces": {"bonds_to_insulator_anions": 2.125, "bonds_to_insulator_cations": 0.062, "bonds_along_the_face": 0.0, "share_with_under_four_bonds": 0.062}, "largest_force_left_ev_angstrom": 0.324, "quench_ps": 13.8, "structure_from_learned_potential": {"lattice_angstrom": [[11.592, 0.0, 0.0], [0.0, 11.592, 0.0], [0.0, 0.0, 34.774]], "sites_fractional": [["Ge", 0.9984, 0.9803, 0.4134], ["Ge", 0.2703, 0.2549, 0.4342], ["Ge", 0.0357, 0.502, 0.4102], ["Ge", 0.2512, 0.801, 0.4189], ["Ge", 0.5476, 0.0266, 0.4242], ["Ge", 0.7234, 0.2654, 0.4215], ["Ge", 0.4717, 0.4663, 0.4202], ["Ge", 0.7876, 0.7861, 0.4146], ["Ge", 0.1482, 0.3574, 0.375], ["Sn", 0.3677, 0.1074, 0.3842], ["Ge", 0.1176, 0.8704, 0.369], ["Sn", 0.3696, 0.637, 0.383], ["Ge", 0.6088, 0.3738, 0.3738], ["Sn", 0.8798, 0.1453, 0.3814], ["Ge", 0.6352, 0.8868, 0.3771], ["Sn", 0.8736, 0.6161, 0.3743], ["Ge", 0.0092, 0.2573, 0.3335], ["Ge", 0.2453, 0.9957, 0.3329], ["Ge", 0.9973, 0.7461, 0.3305], ["Ge", 0.2515, 0.502, 0.3347], ["Ge", 0.4908, 0.2422, 0.3347], ["Ge", 0.7555, 0.0087, 0.335], ["Ge", 0.508, 0.7558, 0.337], ["Ge", 0.7384, 0.4914, 0.3331], ["Ge", 0.125, 0.125, 0.2931], ["Ge", 0.375, 0.375, 0.2931], ["Ge", 0.125, 0.625, 0.2931], ["Ge", 0.375, 0.875, 0.2931], ["Ge", 0.625, 0.125, 0.2931], ["Ge", 0.875, 0.375, 0.2931], ["Ge", 0.625, 0.625, 0.2931], ["Ge", 0.875, 0.875, 0.2931], ["Ge", 0.0041, 0.9959, 0.2528], ["Ge", 0.2459, 0.2541, 0.2528], ["Ge", 0.0041, 0.4959, 0.2528], ["Ge", 0.2459, 0.7541, 0.2528], ["Ge", 0.5041, 0.9959, 0.2528], ["Ge", 0.7459, 0.2541, 0.2528], ["Ge", 0.5041, 0.4959, 0.2528], ["Ge", 0.7459, 0.7541, 0.2528], ["Ge", 0.125, 0.375, 0.2097], ["Sn", 0.375, 0.125, 0.2097], ["Ge", 0.125, 0.875, 0.2097], ["Sn", 0.375, 0.625, 0.2097], ["Ge", 0.625, 0.375, 0.2097], ["Sn", 0.875, 0.125, 0.2097], ["Ge", 0.625, 0.875, 0.2097], ["Sn", 0.875, 0.625, 0.2097], ["Ge", 0.0041, 0.2541, 0.1667], ["Ge", 0.2459, 0.9959, 0.1667], ["Ge", 0.0041, 0.7541, 0.1667], ["Ge", 0.2459, 0.4959, 0.1667], ["Ge", 0.5041, 0.2541, 0.1667], ["Ge", 0.7459, 0.9959, 0.1667], ["Ge", 0.5041, 0.7541, 0.1667], ["Ge", 0.7459, 0.4959, 0.1667], ["Ge", 0.125, 0.125, 0.1264], ["Ge", 0.375, 0.375, 0.1264], ["Ge", 0.125, 0.625, 0.1264], ["Ge", 0.375, 0.875, 0.1264], ["Ge", 0.625, 0.125, 0.1264], ["Ge", 0.875, 0.375, 0.1264], ["Ge", 0.625, 0.625, 0.1264], ["Ge", 0.875, 0.875, 0.1264], ["Ge", 0.9983, 0.9996, 0.0846], ["Ge", 0.2379, 0.2638, 0.0882], ["Ge", 0.0034, 0.4946, 0.0844], ["Ge", 0.2575, 0.7435, 0.0855], ["Ge", 0.502, 0.994, 0.0868], ["Ge", 0.7516, 0.2525, 0.0852], ["Ge", 0.5006, 0.4971, 0.0837], ["Ge", 0.7545, 0.7476, 0.0861], ["Ge", 0.144, 0.3944, 0.0411], ["Sn", 0.3611, 0.1262, 0.0487], ["Ge", 0.1279, 0.8667, 0.0491], ["Sn", 0.3481, 0.5945, 0.0346], ["Ge", 0.6287, 0.3726, 0.0425], ["Sn", 0.8862, 0.1418, 0.0366], ["Ge", 0.6205, 0.8619, 0.0476], ["Sn", 0.8822, 0.6247, 0.0381], ["Ge", 0.0721, 0.2294, 0.991], ["Ge", 0.2176, 0.005, 0.0063], ["Ge", 0.0465, 0.7389, 0.0007], ["Ge", 0.1734, 0.512, 0.9638], ["Ge", 0.5049, 0.2348, 0.0048], ["Ge", 0.7437, 0.9816, 0.0042], ["Ge", 0.5199, 0.7294, 0.0009], ["Ge", 0.7186, 0.5199, 0.997], ["O", 0.6715, 0.8129, 0.8501], ["O", 0.5493, 0.5107, 0.4632], ["O", 0.777, 0.5344, 0.5114], ["O", 0.2648, 0.7414, 0.851], ["O", 0.1218, 0.2167, 0.5359], ["O", 0.4942, 0.5845, 0.8583], ["O", 0.8392, 0.6352, 0.8394], ["O", 0.4048, 0.0929, 0.7898], ["O", 0.2576, 0.7455, 0.7032], ["O", 0.646, 0.1394, 0.434], ["O", 0.5764, 0.9823, 0.8143], ["Ta", 0.7488, 0.9538, 0.5568], ["Ta", 0.1658, 0.2697, 0.8426], ["O", 0.5397, 0.3418, 0.5971], ["O", 0.9612, 0.0822, 0.6746], ["O", 0.0941, 0.017, 0.4502], ["O", 0.3325, 0.2951, 0.8383], ["Ta", 0.7061, 0.847, 0.7152], ["O", 0.654, 0.211, 0.7879], ["O", 0.546, 0.9701, 0.4714], ["O", 0.9742, 0.8412, 0.8386], ["O", 0.1217, 0.9741, 0.7388], ["O", 0.6651, 0.0705, 0.5331], ["O", 0.1674, 0.6485, 0.9887], ["O", 0.3187, 0.3583, 0.5331], ["Ta", 0.826, 0.7828, 0.8584], ["O", 0.8382, 0.767, 0.9114], ["Ta", 0.9264, 0.9492, 0.6442], ["O", 0.6057, 0.4943, 0.6519], ["O", 0.8995, 0.8762, 0.4329], ["O", 0.4999, 0.1462, 0.7247], ["O", 0.7861, 0.7938, 0.5422], ["Ta", 0.1215, 0.7837, 0.8237], ["Ta", 0.3839, 0.6543, 0.8288], ["O", 0.6505, 0.1415, 0.867], ["O", 0.9803, 0.2616, 0.9505], ["O", 0.316, 0.3375, 0.6764], ["O", 0.0813, 0.9061, 0.6722], ["O", 0.2604, 0.1332, 0.726], ["O", 0.9832, 0.7247, 0.7142], ["O", 0.8351, 0.2619, 0.892], ["Ta", 0.888, 0.8937, 0.9439], ["O", 0.1333, 0.7596, 0.7713], ["O", 0.3158, 0.258, 0.6007], ["O", 0.8043, 0.9238, 0.682], ["O", 0.7025, 0.5353, 0.7366], ["O", 0.4049, 0.4013, 0.9025], ["O", 0.5417, 0.8221, 0.7067], ["O", 0.9414, 0.4697, 0.8828], ["Ta", 0.21, 0.2695, 0.6432], ["O", 0.1033, 0.2458, 0.6869], ["Ta", 0.575, 0.5079, 0.7042], ["Ta", 0.2318, 0.9965, 0.4824], ["O", 0.7867, 0.3879, 0.5896], ["O", 0.5371, 0.0955, 0.9782], ["O", 0.6233, 0.6305, 0.9796], ["Ta", 0.4364, 0.4129, 0.8515], ["O", 0.9892, 0.5225, 0.4593], ["O", 0.024, 0.0046, 0.6012], ["Ta", 0.6524, 0.4698, 0.5984], ["O", 0.5965, 0.5149, 0.5504], ["O", 0.6647, 0.9829, 0.7439], ["Ta", 0.9056, 0.1201, 0.8774], ["Ta", 0.8495, 0.6171, 0.7322], ["O", 0.1305, 0.9987, 0.5261], ["O", 0.291, 0.1436, 0.4739], ["O", 0.5215, 0.3655, 0.7145], ["Ta", 0.8249, 0.6846, 0.5059], ["Ta", 0.951, 0.5075, 0.828], ["O", 0.889, 0.0147, 0.5336], ["O", 0.179, 0.1634, 0.8004], ["O", 0.3123, 0.936, 0.4338], ["O", 0.3485, 0.9089, 0.7481], ["O", 0.0677, 0.6271, 0.8316], ["Ta", 0.8547, 0.6403, 0.6419], ["Ta", 0.3797, 0.2652, 0.7227], ["O", 0.9568, 0.0213, 0.9206], ["Ta", 0.4337, 0.2764, 0.5628], ["O", 0.1954, 0.3039, 0.8959], ["O", 0.1939, 0.5359, 0.5062], ["Ta", 0.1191, 0.0848, 0.6923], ["O", 0.3561, 0.9376, 0.5141], ["O", 0.5103, 0.953, 0.8975], ["Ta", 0.258, 0.0388, 0.7772], ["Ta", 0.0194, 0.0861, 0.5555], ["O", 0.8719, 0.8873, 0.9996], ["Ta", 0.4046, 0.7694, 0.7302], ["O", 0.3881, 0.3529, 0.4402], ["O", 0.9267, 0.5452, 0.7721], ["O", 0.9473, 0.5364, 0.6115], ["O", 0.9849, 0.7019, 0.506], ["O", 0.0872, 0.0744, 0.9918], ["O", 0.734, 0.9653, 0.9522], ["Ta", 0.452, 0.9916, 0.9474], ["O", 0.7333, 0.6167, 0.6071], ["O", 0.4332, 0.7152, 0.7813], ["Ta", 0.5655, 0.0877, 0.7701], ["O", 0.0982, 0.358, 0.6164], ["O", 0.0162, 0.4914, 0.9563], ["O", 0.8051, 0.9696, 0.871], ["O", 0.2989, 0.9669, 0.9641], ["Ta", 0.6338, 0.9808, 0.8634], ["O", 0.8215, 0.3918, 0.8219], ["O", 0.2113, 0.1013, 0.6474], ["O", 0.794, 0.9788, 0.6071], ["O", 0.1617, 0.3269, 0.4639], ["O", 0.3424, 0.3419, 0.7632], ["O", 0.5846, 0.3572, 0.8432], ["Ta", 0.9112, 0.3976, 0.9297], ["Ta", 0.3217, 0.2766, 0.9321], ["O", 0.9244, 0.7828, 0.6326], ["O", 0.9434, 0.221, 0.5784], ["O", 0.5855, 0.8818, 0.5539], ["O", 0.1992, 0.9323, 0.8142], ["O", 0.1879, 0.7792, 0.4668], ["O", 0.075, 0.3883, 0.824], ["O", 0.0538, 0.158, 0.8636], ["O", 0.2161, 0.2464, 0.9715], ["Ta", 0.1148, 0.8128, 0.7181], ["O", 0.3242, 0.5134, 0.8191], ["Ta", 0.1086, 0.6318, 0.4766], ["O", 0.0233, 0.8047, 0.9553], ["O", 0.782, 0.7626, 0.7538], ["O", 0.7757, 0.4495, 0.954], ["O", 0.7272, 0.3442, 0.4658], ["Ta", 0.7277, 0.2661, 0.8347], ["O", 0.7497, 0.7293, 0.4615], ["Ta", 0.5099, 0.9905, 0.5241], ["O", 0.4393, 0.3205, 0.9697], ["O", 0.8461, 0.1487, 0.8271], ["Ta", 0.9604, 0.385, 0.5877], ["O", 0.1521, 0.6043, 0.4221], ["O", 0.5436, 0.3166, 0.5189], ["O", 0.8874, 0.5395, 0.6854], ["O", 0.7465, 0.7037, 0.6836], ["Ta", 0.1656, 0.3589, 0.5166], ["O", 0.3815, 0.1354, 0.9197], ["O", 0.4498, 0.1202, 0.5525], ["O", 0.455, 0.6095, 0.7122], ["O", 0.0233, 0.424, 0.5408], ["Ta", 0.6353, 0.435, 0.5005], ["O", 0.4988, 0.8447, 0.9666]]}, "structure_after_r2scan": {"lattice_angstrom": [[11.592, 0.0, 0.0], [0.0, 11.592, 0.0], [0.0, 0.0, 34.774]], "sites_fractional": [["Ge", 0.9996, 0.9736, 0.4155], ["Ge", 0.3018, 0.2281, 0.4348], ["Ge", 0.0511, 0.4636, 0.4091], ["Ge", 0.2499, 0.7897, 0.4179], ["Ge", 0.5484, 0.0091, 0.4193], ["Ge", 0.7175, 0.249, 0.4201], ["Ge", 0.4736, 0.4588, 0.4165], ["Ge", 0.791, 0.7793, 0.4117], ["Ge", 0.1713, 0.3357, 0.3687], ["Sn", 0.3778, 0.1016, 0.3791], ["Ge", 0.1151, 0.8655, 0.3701], ["Sn", 0.3714, 0.6316, 0.3812], ["Ge", 0.6144, 0.369, 0.3727], ["Sn", 0.8874, 0.1431, 0.3826], ["Ge", 0.6439, 0.8785, 0.3735], ["Sn", 0.8845, 0.5983, 0.3791], ["Ge", 0.0092, 0.259, 0.3321], ["Ge", 0.2416, 0.9911, 0.3324], ["Ge", 0.9944, 0.7398, 0.3317], ["Ge", 0.2479, 0.5022, 0.3329], ["Ge", 0.4937, 0.2434, 0.3331], ["Ge", 0.7597, 0.0107, 0.3341], ["Ge", 0.508, 0.7538, 0.3353], ["Ge", 0.742, 0.4927, 0.3332], ["Ge", 0.125, 0.125, 0.2931], ["Ge", 0.375, 0.375, 0.2931], ["Ge", 0.125, 0.625, 0.2931], ["Ge", 0.375, 0.875, 0.2931], ["Ge", 0.625, 0.125, 0.2931], ["Ge", 0.875, 0.375, 0.2931], ["Ge", 0.625, 0.625, 0.2931], ["Ge", 0.875, 0.875, 0.2931], ["Ge", 0.0041, 0.9959, 0.2528], ["Ge", 0.2459, 0.2541, 0.2528], ["Ge", 0.0041, 0.4959, 0.2528], ["Ge", 0.2459, 0.7541, 0.2528], ["Ge", 0.5041, 0.9959, 0.2528], ["Ge", 0.7459, 0.2541, 0.2528], ["Ge", 0.5041, 0.4959, 0.2528], ["Ge", 0.7459, 0.7541, 0.2528], ["Ge", 0.125, 0.375, 0.2097], ["Sn", 0.375, 0.125, 0.2097], ["Ge", 0.125, 0.875, 0.2097], ["Sn", 0.375, 0.625, 0.2097], ["Ge", 0.625, 0.375, 0.2097], ["Sn", 0.875, 0.125, 0.2097], ["Ge", 0.625, 0.875, 0.2097], ["Sn", 0.875, 0.625, 0.2097], ["Ge", 0.0041, 0.2541, 0.1667], ["Ge", 0.2459, 0.9959, 0.1667], ["Ge", 0.0041, 0.7541, 0.1667], ["Ge", 0.2459, 0.4959, 0.1667], ["Ge", 0.5041, 0.2541, 0.1667], ["Ge", 0.7459, 0.9959, 0.1667], ["Ge", 0.5041, 0.7541, 0.1667], ["Ge", 0.7459, 0.4959, 0.1667], ["Ge", 0.125, 0.125, 0.1264], ["Ge", 0.375, 0.375, 0.1264], ["Ge", 0.125, 0.625, 0.1264], ["Ge", 0.375, 0.875, 0.1264], ["Ge", 0.625, 0.125, 0.1264], ["Ge", 0.875, 0.375, 0.1264], ["Ge", 0.625, 0.625, 0.1264], ["Ge", 0.875, 0.875, 0.1264], ["Ge", 0.9952, 0.0028, 0.0852], ["Ge", 0.2409, 0.2619, 0.0896], ["Ge", 0.0028, 0.4976, 0.0849], ["Ge", 0.2511, 0.7483, 0.0862], ["Ge", 0.5047, 0.9936, 0.0874], ["Ge", 0.7506, 0.2528, 0.0856], ["Ge", 0.4988, 0.496, 0.0838], ["Ge", 0.7543, 0.7479, 0.0862], ["Ge", 0.1578, 0.4066, 0.0463], ["Sn", 0.3694, 0.1306, 0.0498], ["Ge", 0.1258, 0.8748, 0.0491], ["Sn", 0.3368, 0.592, 0.038], ["Ge", 0.6278, 0.3729, 0.0431], ["Sn", 0.8929, 0.1515, 0.0377], ["Ge", 0.6238, 0.8651, 0.0474], ["Sn", 0.8837, 0.6285, 0.0374], ["Ge", 0.0883, 0.2545, 0.9983], ["Ge", 0.2272, 0.0124, 0.0092], ["Ge", 0.0418, 0.7496, 0.0009], ["Ge", 0.1685, 0.5476, 0.9525], ["Ge", 0.5039, 0.2408, 0.0042], ["Ge", 0.7563, 0.9849, 0.0068], ["Ge", 0.5163, 0.7287, 0.0037], ["Ge", 0.7179, 0.5207, 0.9998], ["O", 0.6758, 0.8339, 0.8464], ["O", 0.5449, 0.5117, 0.4602], ["O", 0.7603, 0.5318, 0.5031], ["O", 0.2596, 0.7264, 0.8411], ["O", 0.0549, 0.2085, 0.5133], ["O", 0.4898, 0.5826, 0.8466], ["O", 0.8256, 0.6276, 0.84], ["O", 0.3899, 0.0186, 0.7789], ["O", 0.2283, 0.7058, 0.6915], ["O", 0.638, 0.1257, 0.4329], ["O", 0.5695, 0.0154, 0.82], ["Ta", 0.7421, 0.9445, 0.5513], ["Ta", 0.1674, 0.2622, 0.8379], ["O", 0.5124, 0.3224, 0.5898], ["O", 0.9384, 0.0683, 0.669], ["O", 0.0905, 0.9962, 0.4557], ["O", 0.3357, 0.2874, 0.8322], ["Ta", 0.6758, 0.8306, 0.705], ["O", 0.6581, 0.1909, 0.7797], ["O", 0.5365, 0.9535, 0.4671], ["O", 0.9643, 0.8298, 0.8357], ["O", 0.0887, 0.9717, 0.7345], ["O", 0.6549, 0.0608, 0.5286], ["O", 0.1644, 0.6543, 0.9902], ["O", 0.2711, 0.319, 0.5254], ["Ta", 0.8221, 0.7766, 0.8577], ["O", 0.8357, 0.7663, 0.9108], ["Ta", 0.9104, 0.9364, 0.6376], ["O", 0.6084, 0.4346, 0.6524], ["O", 0.8929, 0.8748, 0.4333], ["O", 0.4774, 0.1592, 0.7298], ["O", 0.7926, 0.7854, 0.5394], ["Ta", 0.1091, 0.767, 0.8178], ["Ta", 0.3764, 0.6447, 0.8163], ["O", 0.6674, 0.1562, 0.8699], ["O", 0.9833, 0.2928, 0.963], ["O", 0.3016, 0.3234, 0.671], ["O", 0.0648, 0.8939, 0.6674], ["O", 0.2459, 0.1199, 0.7205], ["O", 0.9677, 0.7224, 0.7125], ["O", 0.8703, 0.2574, 0.9009], ["Ta", 0.8872, 0.8998, 0.9413], ["O", 0.1152, 0.7391, 0.7664], ["O", 0.2904, 0.247, 0.595], ["O", 0.7745, 0.9141, 0.6758], ["O", 0.6881, 0.5285, 0.7334], ["O", 0.4076, 0.3994, 0.8965], ["O", 0.5058, 0.826, 0.6956], ["O", 0.9295, 0.4672, 0.8814], ["Ta", 0.1916, 0.2622, 0.6381], ["O", 0.0825, 0.2376, 0.6834], ["Ta", 0.5656, 0.4938, 0.7001], ["Ta", 0.2363, 0.9824, 0.4825], ["O", 0.7829, 0.354, 0.5895], ["O", 0.5401, 0.0972, 0.9808], ["O", 0.6188, 0.6279, 0.9832], ["Ta", 0.4359, 0.4086, 0.845], ["O", 0.0283, 0.4549, 0.4624], ["O", 0.9996, 0.9821, 0.5951], ["Ta", 0.6431, 0.4286, 0.5968], ["O", 0.6026, 0.4846, 0.5482], ["O", 0.6306, 0.9584, 0.7409], ["Ta", 0.9177, 0.1207, 0.8792], ["Ta", 0.8362, 0.6162, 0.7304], ["O", 0.1453, 0.0033, 0.5306], ["O", 0.31, 0.1232, 0.4759], ["O", 0.4846, 0.3781, 0.7219], ["Ta", 0.8097, 0.6804, 0.4993], ["Ta", 0.9382, 0.4963, 0.8279], ["O", 0.8821, 0.0122, 0.5282], ["O", 0.1825, 0.1481, 0.7969], ["O", 0.3083, 0.9228, 0.4349], ["O", 0.2774, 0.8731, 0.7315], ["O", 0.0565, 0.613, 0.8305], ["Ta", 0.8297, 0.624, 0.6377], ["Ta", 0.3503, 0.2651, 0.7208], ["O", 0.9694, 0.0296, 0.9236], ["Ta", 0.4046, 0.2601, 0.554], ["O", 0.2038, 0.2967, 0.8902], ["O", 0.1909, 0.523, 0.5075], ["Ta", 0.0951, 0.0785, 0.6874], ["O", 0.3527, 0.9097, 0.5141], ["O", 0.5239, 0.9634, 0.901], ["Ta", 0.2311, 0.0184, 0.7694], ["Ta", 0.0139, 0.0796, 0.5489], ["O", 0.8782, 0.8869, 0.9978], ["Ta", 0.3761, 0.7477, 0.7149], ["O", 0.4058, 0.3398, 0.4394], ["O", 0.9075, 0.5474, 0.7713], ["O", 0.926, 0.53, 0.607], ["O", 0.9676, 0.6749, 0.4901], ["O", 0.1109, 0.1008, 0.9941], ["O", 0.7406, 0.9752, 0.9545], ["Ta", 0.4562, 0.9924, 0.9507], ["O", 0.703, 0.5838, 0.6066], ["O", 0.4125, 0.7033, 0.7663], ["Ta", 0.5486, 0.0672, 0.7671], ["O", 0.0927, 0.3776, 0.6185], ["O", 0.0163, 0.5159, 0.9508], ["O", 0.8123, 0.9729, 0.8787], ["O", 0.3046, 0.9608, 0.9677], ["Ta", 0.6425, 0.9935, 0.8665], ["O", 0.814, 0.3801, 0.8184], ["O", 0.1845, 0.093, 0.6422], ["O", 0.7742, 0.9718, 0.6021], ["O", 0.1759, 0.2968, 0.452], ["O", 0.2798, 0.3309, 0.7586], ["O", 0.5788, 0.3454, 0.8351], ["Ta", 0.9105, 0.4033, 0.932], ["Ta", 0.3265, 0.2818, 0.9299], ["O", 0.895, 0.7695, 0.6295], ["O", 0.9788, 0.2091, 0.5835], ["O", 0.584, 0.8673, 0.5479], ["O", 0.1766, 0.9177, 0.8084], ["O", 0.1926, 0.7572, 0.4666], ["O", 0.064, 0.3765, 0.8229], ["O", 0.0648, 0.1459, 0.8608], ["O", 0.2182, 0.2882, 0.9691], ["Ta", 0.1081, 0.8034, 0.7123], ["O", 0.3198, 0.501, 0.8104], ["Ta", 0.1135, 0.6137, 0.4741], ["O", 0.0216, 0.8074, 0.954], ["O", 0.7562, 0.7571, 0.7462], ["O", 0.7752, 0.4517, 0.9564], ["O", 0.7143, 0.3244, 0.4657], ["Ta", 0.7204, 0.2498, 0.8251], ["O", 0.7285, 0.7371, 0.458], ["Ta", 0.5032, 0.9756, 0.5193], ["O", 0.4509, 0.3233, 0.9659], ["O", 0.8486, 0.1452, 0.8288], ["Ta", 0.9571, 0.3752, 0.5872], ["O", 0.1489, 0.585, 0.421], ["O", 0.5075, 0.3162, 0.5127], ["O", 0.8701, 0.5377, 0.6827], ["O", 0.7077, 0.6891, 0.6768], ["Ta", 0.1286, 0.3491, 0.5014], ["O", 0.3773, 0.1335, 0.9242], ["O", 0.4364, 0.1055, 0.5478], ["O", 0.4503, 0.6045, 0.6959], ["O", 0.008, 0.4129, 0.5398], ["Ta", 0.6208, 0.4226, 0.4961], ["O", 0.5056, 0.8455, 0.9688]]}, "definitions": "The barrier for holes is the channel's valence edge less the insulator's, and that for electrons is the insulator's conduction edge less the channel's. By our own rule, the glass's valence edge passes over one filled level for every 20 anions, which in oxides usually puts it 0.2 to 0.7 eV under the highest, and with nitrogen can put it further. Its conduction edge passes over up to as many empty levels that are spread over fewer than ten atoms.", "notes_on_the_results": {"caveats": ["The channel has next to no gap in this calculation, and any that the real one has would lower the barrier for electrons."]}, "run_times": ["r²SCAN and HSE06 on the channel's crystal in our DFT code (8 atoms): 55 s on 16 vCPUs (Intel Xeon).", "melt, quench and vibrations of the glass with PET-MAD, 6 runs (98 atoms): 900 to 1,981 s each on 4 vCPUs (AMD EPYC, Intel Xeon).", "r²SCAN relaxation of the glass in our DFT code, 6 runs (98 atoms): 135 to 507 s each on 16 vCPUs (AMD EPYC, Intel Xeon).", "levels of the glass in our DFT code, once with HSE06 and twice with dielectric-dependent PBE0, 6 runs (98 atoms): 205 to 414 s each on 16 vCPUs (AMD EPYC).", "melt and quench of the insulator on the channel with PET-MAD, 10 runs (230 atoms): 787 to 1,562 s each on 16 vCPUs (AMD EPYC, Intel Xeon).", "r²SCAN relaxation of the stack in our DFT code, 10 runs (230 atoms): 326 to 1,009 s each on 16 vCPUs (AMD EPYC, Intel Xeon)."]}